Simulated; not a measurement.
{"formula": "VB", "space_group": "Cmcm", "property": "dilute substitutional solute", "of": {"solute": "Al"}, "method": {"name": "r²SCAN supercell, relaxed in a fixed cell and corrected for its strain", "program": "dft", "known_error": "In pure non-magnetic metals, plain r²SCAN missed 22 measured heats of solution by 0.13 eV on average and up to 0.5, 32 changes of volume by 0.6 Å³ and up to 3.8, with transition metals' the worst, and 18 bindings with a vacancy by 0.07 eV and up to 0.2, and all three heats at saturation were 0.3 to 0.7 eV too high; no compound was checked."}, "notes": ["One atom of Al took the place of one of V or B in a supercell of 96 atoms that repeats every 10.0 Å, and the atoms were relaxed in the fixed cell. Each of two unlike sites was calculated.", "No site between the atoms was calculated. Each relaxation kept its starting symmetry, so a lower form with less would have been missed. Zero-point motion and the entropy of vibrations are left out."], "values": {"replaces": "V", "heat_of_solution_from_its_element_eV": 0.83, "chemical_potential_of_the_replaced_atom_for_that_heat_from_its_element_eV": -1.21, "heat_of_solution_at_saturation_eV": 0.88, "change_of_volume_Å3_per_solute_atom": 0.9}, "structure": {"cell": {"a": 3.031, "b": 8.004, "c": 2.957}, "sites": [["V", "4c", 0, 0.1476, 0.25], ["B", "4c", 0, 0.4373, 0.25]], "relaxed_in": "r²SCAN", "starting_structure": "a measured one from the Crystallography Open Database"}, "ground_state": {"method": "r²SCAN", "program": "dft", "energy_above_hull_meV_per_atom": 0, "magnetic_order": "none"}, "notes_on_the_results": {"notes": ["Its heat of solution on V is 0.83 eV, counted from fcc Al (space group Fm-3m). That is for the growth of the host that favours the solute most, with a chemical potential, counted from the element at 0 K, of −1.21 eV for V, in equilibrium with solid V₅B₆ from the Materials Project. It would be 2.60 eV on B, in the growth that favours each. So those differences aren't site preferences. In a growth in which the host is poorest in V, the Al prefers the site of V to that of B by 2.67 eV. In a growth in which the host is poorest in B, the Al prefers the site of V to that of B by 0.87 eV. At saturation the heat on V is 0.88 eV, with chemical potentials, counted from the elements at 0 K, of −0.05 eV for Al and −1.21 eV for V, in equilibrium with solid V₅B₆ from the Materials Project and solid VAl₃ from the Materials Project. The higher that is, the less dissolves.", "Relaxing moves the nearest atoms: 7 B by 0.03 Å outwards on average. By the cell's stress and the host's bulk modulus, each atom of Al would swell the crystal by 0.9 Å³, or 11% of a mean atom's volume. No moment was put on the solute."]}, "run_times": {"this_property": ["Choice of a supercell: 3 s on 16 vCPUs (AMD EPYC).", "r²SCAN single point, 7 runs: from 20 s (4 atoms, 4,608 k-points) to 4.0 min (96 atoms, 192 k-points) on 16 vCPUs (AMD EPYC), summing to 12 min.", "r²SCAN relaxation in a fixed cell, 4 runs (96 atoms, 3×3×3 k-mesh): from 58 s (4 steps) to 2.0 min (6 steps) on 16 vCPUs (AMD EPYC), summing to 5.8 min.", "Together these used 4.9 vCPU-hours.", "Its runs, timed or not, include those on the perfect crystal, but not any shared ones behind its elements' energies and its competing phases."]}}